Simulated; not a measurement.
{"property": "adsorption energy", "adsorbate": "Ti(OtBu)4", "adsorbate_name": "tetrakis(tert-butoxo)titanium", "adsorbate_formula": "C16H36O4Ti", "surface": "bare Cu(111)", "series": ["Adsorption of compounds of Ti on bare Cu(111), changing the ligands", "Adsorption of the compounds M(OtBu)4 on bare Cu(111), changing the central atom M", "Adsorption of Ti(OtBu)4 on the metals, nitrides and oxides that meet in selective deposition, changing the surface"], "definition": "The energy of the slab with one adsorbate, less those of the relaxed clean slab and the free adsorbate, so that a negative one means binding. It has no zero-point, thermal or spin–orbit term.", "method": "Plane-wave PAW DFT, with a dipole correction and Gaussian smearing of 0.2 eV, extrapolated to none. r²SCAN+rVV10 relaxed the slabs at a cutoff of 570 eV with a shifted 2×2 mesh, and their energies are single points with a shifted 3×3 mesh. rev-vdW-DF2 and vdW-DF2 each relaxed the lowest structure and its references again, with no search of its own (so a looser form may be lower in it) and with the slab scaled to its own lattice, at 510 eV (570 for vdW-DF2). The free adsorbate is in a box, at Γ with 0.01 eV of smearing, relaxed from a conformer that the learned potential OrbMol chose. The DFT code's cutoffs are the middle of a smooth edge, and its single points have its search for lower electronic states. The slab's runs have no spin, and that with the adsorbate was tested for a magnetic state.", "slab": "The slab was cut from the bulk crystal, with 4 atomic layers. The lowest 2 are held at the bulk's places. Its pattern was then repeated in a wider cell. Its cell has 108 Cu, and one adsorbate on one side, which is 0.67 per nm².", "search": "The learned potential PET-MAD with D3 and another learned potential proposed poses from 240 starts and 48 further moves. DFT took a few steps in 10 trials, and went on to relax 4. The search was for the whole molecule, and didn't look for its reactions, whose products may lie much lower. Starts were put in contact, so a barrier may lie between the gas and a structure here.", "known_errors": "Against 16 measured energies of NH₃ and small organic molecules on Cu, Ag, Au and Pt, r²SCAN+rVV10 failed our check. It missed them by 0.22 eV on average (31% of their mean), always binding too strongly, and changes between like cases by 0.22 eV (42%). The other methods' errors in the energies were 11% in rev-vdW-DF2, 34% in vdW-DF2 and 55% in RPBE (4 cases). None of those adsorbates had Ti. Against the RPA on its own structures, on Cu, Ru, Mo and TiN, r²SCAN+rVV10 bound molecules more strongly by 0.42 eV on average (44%, in 38 cases), and atoms and radicals by 0.45 eV (12%, in 17). rev-vdW-DF2 did so by 21% and 13%. In 70 random cases, two searches that were at least as thorough as this one differed by over 0.05 eV in five (by up to 1.2 eV, or about 50%), and in a sixth only one of them found a minimum with the molecule whole. So a lower structure is missed in a few per cent or more. In 25 cases, 1.3 to 2 times the area moved the energy by 0.02 eV on average (1%), and 0.19 at most. On ten metallic faces two more held layers moved CO's and O's energies by 0.06 eV on average (2%), and by 0.13 at most.", "adsorption_energy_eV": {"r²SCAN+rVV10": -1.17, "rev-vdW-DF2": -0.87, "vdW-DF2": -0.8}, "agreement": "The 3 functionals agree on the sign. They span 0.37 eV, or 32% of r²SCAN+rVV10's value.", "log10_of_the_desorption_rate_per_s": {"about": "Only an estimate, which takes the binding energy for the barrier. Its prefactor of 1e16 per second is assumed, and could be off by two or three powers of ten. Each 0.1 eV of error in the energy is about another, and r²SCAN+rVV10 mostly binds too strongly, so the true rate is probably higher, and may lie outside the range. A reaction may come first.", "150 °C": {"r²SCAN+rVV10": 2, "range_over_the_functionals": [2, 6]}, "300 °C": {"r²SCAN+rVV10": 6, "range_over_the_functionals": [6, 9]}}, "in_r²SCAN+rVV10": {"geometry": {"about": "A bond here is a distance within 0.4 Å of the sum of two covalent radii, or 0.3 Å with H.", "binding": "No atom of it is within bonding distance of the surface, and it has no ordinary hydrogen bond.", "pair_that_comes_nearest_to_a_bond_ang": {"adsorbate H to surface Cu": 2.38}, "height_of_its_lowest_C_over_the_outermost_Cu_ang": 3.32, "its_most_changed_bonds_free_and_adsorbed_ang": {"Ti–O": [[1.814, 1.8], [1.799, 1.803], [1.801, 1.804], [1.803, 1.802]]}, "largest_move_in_the_slab_but_for_H_ang": {"Cu": 0.02}, "shortest_distance_to_its_periodic_images_ang": 4.33}, "parts_of_the_energy_eV": {"straining_the_slab": 0.0, "straining_the_adsorbate": 0.03, "between_its_periodic_images_without_the_slab": -0.03, "joining_the_two_in_those_shapes": -1.17}, "rVV10's_term_within_the_whole_eV": -0.89, "bader_charges_e": {"net_on_the_adsorbate's_atoms": -0.08}, "dipole_of_the_free_adsorbate_debye": 1.63, "work_function_clean_and_covered_eV": [4.94, 4.31], "d_band_centre_of_the_clean_site_from_the_fermi_level_eV": {"Cu": -2.6}, "structure": {"about": "In Å, from the slab's nearest atom, with z along the outward normal.", "cell_ang": [[13.081, 0.0, 0.0], [-6.541, 11.329, 0.0], [0.0, 0.0, 30.0]], "adsorbate": ["Ti 1.63 -2.59 5.08", "C 1.07 0.89 5.54", "C 1.22 0.34 4.12", "C -0.10 0.41 3.37", "C 2.31 1.09 3.36", "O 1.62 -1.02 4.19", "H 0.29 0.34 6.07", "H 2.01 0.77 6.09", "H 0.81 1.95 5.51", "H 0.01 -0.05 2.38", "H -0.88 -0.15 3.91", "H -0.43 1.44 3.23", "H 3.26 1.04 3.90", "H 2.05 2.14 3.22", "H 2.46 0.63 2.38", "C 0.13 -2.21 8.39", "C 1.57 -2.64 8.14", "C 1.70 -4.16 8.23", "C 2.52 -1.95 9.10", "O 1.93 -2.24 6.82", "H -0.53 -2.67 7.65", "H -0.20 -2.51 9.38", "H 0.04 -1.12 8.30", "H 1.02 -4.64 7.52", "H 1.45 -4.51 9.23", "H 2.72 -4.46 8.00", "H 2.29 -2.22 10.13", "H 3.55 -2.25 8.89", "H 2.45 -0.87 8.99", "C 4.77 -2.56 3.32", "C 4.32 -3.77 4.12", "C 5.08 -3.87 5.44", "C 4.48 -5.06 3.31", "O 2.94 -3.63 4.41", "H 5.81 -2.65 3.01", "H 4.14 -2.47 2.42", "H 4.65 -1.64 3.90", "H 4.74 -4.73 6.01", "H 4.91 -2.97 6.04", "H 6.15 -3.97 5.26", "H 4.13 -5.92 3.88", "H 3.88 -4.99 2.40", "H 5.52 -5.22 3.03", "C -1.68 -5.05 5.21", "C -0.84 -4.27 4.21", "C -1.72 -3.37 3.35", "C -0.02 -5.22 3.34", "O 0.05 -3.44 4.94", "H -1.04 -5.68 5.83", "H -2.23 -4.36 5.86", "H -2.40 -5.69 4.70", "H -2.30 -2.69 3.97", "H -2.42 -3.97 2.75", "H -1.10 -2.78 2.67", "H -0.67 -5.90 2.78", "H 0.66 -5.82 3.96", "H 0.59 -4.65 2.63"], "nearest_atoms_of_the_slab": ["Cu 0.00 0.00 0.00", "Cu 4.37 -2.52 0.00", "Cu 4.37 -5.04 0.00", "Cu 2.19 1.26 0.00", "Cu 0.00 -5.04 0.00", "Cu -2.18 -3.78 0.00", "Cu 0.00 -2.52 -0.01", "Cu 2.18 -1.26 0.00", "Cu 4.37 0.00 -0.01", "Cu 2.18 -3.78 -0.01", "Cu -2.18 -6.30 0.00", "Cu 2.18 -6.30 -0.01", "Cu -2.18 -1.26 -0.01", "Cu 6.55 -3.78 -0.01", "Cu 0.00 -7.56 0.00", "Cu 6.55 -6.30 0.00", "Cu 6.55 -1.26 0.00", "Cu 0.00 2.52 -0.01", "Cu -2.18 1.26 0.00", "Cu -4.36 -5.04 0.00", "Cu 4.37 -7.56 0.00", "Cu 4.37 2.52 0.00", "Cu 2.19 3.78 0.00", "Cu -4.36 -2.52 0.00"]}}, "as_the_other_functionals_relaxed_it": {"rev-vdW-DF2": {"lattice_longer_by_percent": 1.3, "distance_from_its_H_to_Cu_ang": 2.55}, "vdW-DF2": {"lattice_longer_by_percent": 5.4, "distance_from_its_H_to_Cu_ang": 2.71}}, "orbital_levels_from_the_vacuum_eV": {"about": "An empty level within 1.2 eV of the vacuum is left out.", "r²SCAN+rVV10": {"free_adsorbate": {"highest_filled": -6.09, "lowest_empty": -1.42}}}, "runs_below": "They are those on the slab with its adsorbate, and any that ran out of memory. The references' had like inputs, and are left out with their warnings. The first steps were stopped after six on purpose, which the DFT code can call a failure.", "run_times": ["relaxations with a learned potential, and not DFT (165 atoms): 80 s on one shared H100.", "search for poses with the learned potential PET-MAD-S 1.6.0 and D3 (165 atoms): 2,896 s on 16 vCPUs (AMD EPYC).", "run in the DFT code that needed more memory, 9 runs: 216 to 541 s each on 8 vCPUs (AMD EPYC, Intel Xeon).", "r²SCAN+rVV10 first steps from several poses in the DFT code, 3 runs (165 atoms): 1,270 to 2,301 s each on 16 vCPUs (AMD EPYC).", "r²SCAN+rVV10 relaxation, 4 runs (165 atoms): 140 to 1,606 s each on 16 vCPUs (AMD EPYC).", "r²SCAN+rVV10 single point (165 atoms): 1,940 s on 32 vCPUs (AMD EPYC).", "r²SCAN+rVV10 single point, 2 runs (165 atoms): 830 to 1,137 s each on 16 vCPUs (AMD EPYC).", "rev-vdW-DF2 relaxation (165 atoms): 289 s on 16 vCPUs (AMD EPYC).", "rev-vdW-DF2 single point (165 atoms): 152 s on 32 vCPUs (AMD EPYC).", "vdW-DF2 relaxation (165 atoms): 980 s on 16 vCPUs (AMD EPYC).", "vdW-DF2 single point (165 atoms): 172 s on 32 vCPUs (AMD EPYC)."]}